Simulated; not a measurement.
{"material": "amorphous SiO₂/largely crystalline HfO₂ with an oxide layer of Ta, at 3.6×10¹⁴ cations/cm²", "family": "thinner and thicker dipole layers between amorphous silica and largely crystalline hafnia", "design": {"dopant": "Ta", "codopant": null, "share": 50, "cations": 4}, "added_cations_1e14_per_cm2": {"Ta": 3.63}, "method": "Learned potentials made this structure. NEP89 quenched the two films, and PET-MAD relaxed them, and then, with every mass set to 25 u, melted the middle of the stack at 5000 K, held it at 3200 K for 4.5 ps, cooled it to 1400 K in 9 ps and then to 100 K, and relaxed it. r²SCAN at 500 eV (PAW, Γ point, dipole correction) then relaxed it for up to 12 steps, towards 0.12 eV/Å. Atoms tagged 0 stayed where the potentials put them, and those tagged 2 moved as one body. The undoped stacks' and crystalline oxides' values were calculated beforehand in the DFT code, with the same PAW files. A threshold shift is the vacuum step of a blank, which is the same stack with a layer of HfO₂, less this stack's. The blank's layer has as many cations as this one. What HSE06 adds to the blank is taken from a blank with eight. No cell was tested for whether bonds still join the silica to the hafnia.", "check_against_measurements": "At this dose the method failed its check. With La, Al and Y, mean shifts from the blank were 0.165 V off, where predicting no shift gives 0.166, though the three came out in the measured order. From the stack with no layer, which wasn't the check's zero, they were 0.05 V off. The measured values were interpolated or scaled from other doses, and the other elements and quantities are unchecked at this one. Measured with Ta alone, in other stacks: about +0.1 V from a cap of unknown dose (Sato et al., VLSI Symposium 2008).", "limits": "There is no silicon channel, gate metal or fixed charge, and the layer was put at the interface by hand. The potentials have no explicit long-range electrostatics. PET-MAD's energies favour large dipoles more than r²SCAN's do, so it probably exaggerates differences between layers. The slab's free faces can set its gap. The melt's height is fixed by an assumed volume for each oxide, which the added thickness mostly repeats.", "note": "This is one small glass. Its step scatters from glass to glass by 0.6 to 1.2 V, depending on the layer, so only the mean of many is a prediction. A state's shares are as the DFT code divides it among the atoms, and another division would give other shares.", "zero_of_the_shifts": "The blank only adds HfO₂ to HfO₂, which should shift nothing, yet its vacuum step lies 0.21 ± 0.05 V from that of the stack with no layer, for an unknown cause. So the zero of these shifts is unsure by about that much, and those from the blank were mostly more negative than the measured ones.", "threshold_shift_of_all_cells_V": {"mean": -0.264, "standard_error": 0.068, "cells": 128, "mean_from_the_stack_with_no_layer": -0.051}, "r2SCAN": {"vacuum_step_hafnia_less_silica_eV": -0.62, "slab_gap_eV": 3.58, "highest_filled_state_shares": {"O": 0.95, "Si": 0.0, "Hf": 0.05, "Ta": 0.0}, "lowest_empty_state_shares": {"O": 0.36, "Si": 0.01, "Hf": 0.12, "Ta": 0.52}, "threshold_shift_V": -0.771, "largest_force_left_eV_per_angstrom": 0.085, "dopants": {"Ta": {"effective_coordination_number": 4.96, "oxygen_bond_angstrom": 1.937, "share_of_its_oxygens_on_Si": 0.42, "share_of_its_oxygens_on_Hf": 0.63}}, "Si_O_Si_bridges": 38, "oxygens_on_one_Si": 20, "O_O_bonds": 0}, "structure_from_the_learned_potentials": {"cell_angstrom": [10.5, 10.5, 29.0], "elements": "O O O O O O O O O O Si O O Si O Si O Si Si Si O O Si O Si Si O O O O O O O O O Si Si Si Si O O O O Si Si Si Si O O O O O O Si O Si Si Si O Si Si O O O Si O O O O O O O O O Hf O O Hf O O O O Hf Hf O Hf Hf O O O O O O O Hf Hf Hf O O O Hf O O O O Hf O O O O O Hf Hf O O O O Hf O O O Hf Hf O O Hf Hf O O O Hf O Hf O O Hf Hf O Hf O Hf O O O O O Ta Ta O O O Ta Ta O O O O O", "tags": "11111101011001100110110011000111111010000000110010101101010001010100000021221212222211112112111112211221111222121222221121212211222221111121221111111111111111", "positions_angstrom": [[1.898, 4.745, 11.886], [0.621, 2.36, 19.071], [1.86, 8.68, 11.664], [1.389, 0.296, 10.252], [9.868, 5.202, 11.405], [2.094, 2.114, 12.946], [4.453, 9.65, 7.169], [10.29, 1.155, 13.858], [8.537, 1.467, 6.72], [8.384, 7.239, 10.927], [3.377, 5.343, 12.087], [7.376, 3.233, 5.407], [0.946, 4.693, 7.409], [5.76, 4.53, 16.479], [5.611, 0.077, 10.912], [6.876, 3.673, 9.33], [5.668, 2.308, 6.932], [5.737, 9.267, 11.807], [0.5, 1.603, 9.859], [7.638, 4.477, 6.448], [7.49, 4.763, 10.367], [6.965, 2.123, 9.846], [7.037, 1.801, 6.192], [3.736, 7.984, 9.228], [0.488, 2.135, 12.778], [0.721, 9.34, 10.625], [4.227, 7.091, 6.821], [0.634, 2.072, 7.0], [2.06, 8.692, 7.302], [9.841, 9.373, 11.499], [4.274, 4.209, 12.863], [4.048, 5.749, 10.682], [7.263, 9.256, 12.306], [10.483, 3.619, 13.317], [0.13, 7.403, 16.329], [10.15, 5.696, 7.432], [6.851, 0.453, 16.467], [1.544, 3.213, 7.738], [5.978, 0.838, 9.579], [6.539, 0.26, 5.815], [0.088, 8.867, 9.134], [5.784, 6.479, 8.797], [7.687, 3.846, 7.946], [4.573, 2.698, 8.058], [8.631, 8.43, 12.027], [4.777, 6.987, 9.953], [0.469, 8.68, 7.552], [9.09, 5.178, 6.307], [5.524, 7.855, 11.068], [5.279, 3.87, 8.972], [8.987, 7.917, 13.512], [10.352, 9.984, 6.777], [10.392, 2.088, 11.272], [1.949, 4.843, 16.795], [9.738, 0.863, 8.907], [0.449, 5.011, 12.554], [5.798, 6.813, 7.19], [8.791, 5.77, 10.37], [4.536, 1.378, 9.014], [9.944, 0.983, 7.306], [3.575, 8.362, 7.639], [2.631, 1.36, 15.572], [6.461, 5.6, 6.361], [1.681, 9.342, 14.448], [6.073, 9.755, 7.032], [4.493, 9.443, 12.86], [9.519, 5.755, 8.926], [6.605, 8.215, 6.88], [3.15, 3.108, 7.397], [6.627, 10.364, 8.447], [1.504, 2.949, 9.326], [10.481, 7.232, 7.035], [4.496, 1.345, 21.776], [8.192, 7.272, 16.116], [0.994, 8.066, 23.165], [0.991, 9.32, 21.582], [6.713, 9.744, 15.4], [6.242, 5.481, 22.065], [2.871, 8.95, 17.844], [0.996, 6.594, 21.778], [6.242, 4.107, 23.535], [7.99, 9.322, 21.582], [9.743, 5.483, 22.065], [4.495, 2.814, 23.167], [7.481, 1.743, 15.739], [0.928, 0.47, 15.491], [6.38, 7.792, 15.405], [9.744, 5.196, 19.902], [7.993, 6.597, 21.775], [8.007, 0.018, 17.635], [2.86, 0.02, 19.806], [0.996, 4.068, 21.585], [4.141, 8.123, 15.132], [5.438, 0.762, 17.271], [1.011, 4.206, 19.45], [1.204, 9.484, 19.159], [3.101, 2.915, 14.495], [2.745, 1.667, 23.593], [2.743, 4.108, 23.544], [8.395, 5.267, 17.775], [9.689, 1.453, 18.088], [9.738, 1.668, 23.592], [2.745, 6.918, 23.593], [0.436, 7.682, 18.953], [10.129, 2.064, 16.229], [7.958, 9.525, 19.432], [0.563, 6.274, 13.53], [6.243, 9.358, 23.54], [7.994, 1.35, 21.767], [4.493, 6.596, 21.774], [4.162, 6.546, 18.607], [9.741, 0.232, 22.066], [4.594, 10.101, 18.618], [6.242, 6.916, 23.592], [9.743, 6.918, 23.591], [4.499, 9.321, 21.58], [4.49, 4.069, 21.584], [2.743, 0.232, 22.065], [2.804, 4.044, 17.932], [9.427, 4.989, 15.161], [0.992, 1.345, 21.782], [4.399, 4.79, 19.32], [4.495, 8.066, 23.165], [9.776, 10.419, 19.763], [2.744, 9.359, 23.534], [7.993, 2.816, 23.161], [8.71, 3.086, 14.904], [6.461, 6.541, 13.804], [7.993, 4.074, 21.579], [6.248, 1.665, 23.59], [7.992, 8.066, 23.166], [9.742, 4.11, 23.536], [6.246, 0.229, 22.064], [2.599, 5.22, 20.087], [0.55, 10.374, 17.417], [7.887, 4.315, 19.392], [6.15, 4.619, 13.755], [5.428, 6.138, 16.378], [0.993, 2.818, 23.169], [6.241, 5.292, 20.015], [2.744, 5.48, 22.07], [9.738, 9.359, 23.538], [8.22, 2.489, 18.894], [5.446, 8.589, 17.532], [7.102, 4.343, 15.592], [4.783, 3.811, 15.328], [9.588, 6.739, 17.882], [3.827, 7.516, 17.022], [8.272, 7.736, 18.829], [2.543, 6.276, 16.392], [5.705, 3.924, 17.946], [9.693, 6.767, 14.855], [2.94, 8.492, 13.361], [0.547, 5.11, 17.618], [1.843, 4.05, 15.387], [6.171, 10.317, 19.862], [3.275, 6.664, 13.028], [7.608, 3.46, 13.253]]}, "structure_after_r2SCAN": {"cell_angstrom": [10.5, 10.5, 29.0], "elements": "O O O O O O O O O O Si O O Si O Si O Si Si Si O O Si O Si Si O O O O O O O O O Si Si Si Si O O O O Si Si Si Si O O O O O O Si O Si Si Si O Si Si O O O Si O O O O O O O O O Hf O O Hf O O O O Hf Hf O Hf Hf O O O O O O O Hf Hf Hf O O O Hf O O O O Hf O O O O O Hf Hf O O O O Hf O O O Hf Hf O O Hf Hf O O O Hf O Hf O O Hf Hf O Hf O Hf O O O O O Ta Ta O O O Ta Ta O O O O O", "tags": "11111101011001100110110011000111111010000000110010101101010001010100000021221212222211112112111112211221111222121222221121212211222221111121221111111111111111", "positions_angstrom": [[1.819, 4.703, 11.811], [0.452, 2.217, 18.975], [1.822, 8.634, 11.633], [1.384, 0.295, 10.257], [9.794, 5.235, 11.439], [2.012, 2.047, 12.876], [4.453, 9.65, 7.169], [10.198, 1.079, 13.775], [8.537, 1.467, 6.72], [8.354, 7.278, 10.848], [3.308, 5.281, 12.014], [7.376, 3.233, 5.407], [0.946, 4.693, 7.409], [5.638, 4.406, 16.401], [5.588, 0.048, 10.893], [6.876, 3.673, 9.33], [5.668, 2.308, 6.932], [5.7, 9.236, 11.793], [0.498, 1.596, 9.847], [7.638, 4.477, 6.448], [7.469, 4.78, 10.354], [6.962, 2.124, 9.851], [7.037, 1.801, 6.192], [3.736, 7.984, 9.228], [0.407, 2.083, 12.728], [0.709, 9.336, 10.625], [4.227, 7.091, 6.821], [0.634, 2.072, 7.0], [2.06, 8.692, 7.302], [9.81, 9.402, 11.474], [4.195, 4.14, 12.774], [3.992, 5.712, 10.617], [7.23, 9.245, 12.287], [10.41, 3.559, 13.273], [0.007, 7.268, 16.282], [10.15, 5.696, 7.432], [6.687, 0.344, 16.377], [1.544, 3.213, 7.738], [5.978, 0.838, 9.579], [6.539, 0.26, 5.815], [0.088, 8.867, 9.134], [5.784, 6.479, 8.797], [7.687, 3.846, 7.946], [4.573, 2.698, 8.058], [8.604, 8.443, 11.976], [4.754, 6.962, 9.945], [0.469, 8.68, 7.552], [9.09, 5.178, 6.307], [5.505, 7.81, 11.072], [5.279, 3.87, 8.972], [8.968, 7.87, 13.434], [10.352, 9.984, 6.777], [10.321, 2.082, 11.22], [1.808, 4.692, 16.704], [9.738, 0.863, 8.907], [0.4, 4.959, 12.548], [5.798, 6.813, 7.19], [8.766, 5.791, 10.357], [4.536, 1.378, 9.014], [9.944, 0.983, 7.306], [3.575, 8.362, 7.639], [2.506, 1.235, 15.519], [6.461, 5.6, 6.361], [1.576, 9.25, 14.399], [6.073, 9.755, 7.032], [4.453, 9.385, 12.846], [9.519, 5.755, 8.926], [6.605, 8.215, 6.88], [3.15, 3.108, 7.397], [6.627, 10.364, 8.447], [1.504, 2.949, 9.326], [10.481, 7.232, 7.035], [4.299, 1.216, 21.665], [8.073, 7.198, 16.05], [0.797, 7.937, 23.055], [0.794, 9.191, 21.471], [6.541, 9.624, 15.322], [6.046, 5.352, 21.954], [2.695, 8.783, 17.793], [0.799, 6.465, 21.667], [6.045, 3.978, 23.424], [7.793, 9.193, 21.472], [9.546, 5.354, 21.954], [4.299, 2.685, 23.056], [7.32, 1.618, 15.625], [0.795, 0.364, 15.42], [6.255, 7.67, 15.369], [9.565, 5.087, 19.779], [7.796, 6.468, 21.664], [7.834, -0.102, 17.539], [2.673, -0.082, 19.702], [0.8, 3.939, 21.475], [3.999, 8.017, 15.075], [5.268, 0.64, 17.178], [0.824, 4.062, 19.35], [1.022, 9.358, 19.082], [3.013, 2.776, 14.446], [2.548, 1.538, 23.482], [2.546, 3.978, 23.433], [8.222, 5.153, 17.672], [9.514, 1.322, 17.996], [9.542, 1.539, 23.482], [2.548, 6.789, 23.482], [0.278, 7.548, 18.891], [9.976, 1.955, 16.151], [7.771, 9.393, 19.334], [0.543, 6.188, 13.566], [6.046, 9.229, 23.43], [7.797, 1.221, 21.656], [4.297, 6.467, 21.663], [3.996, 6.382, 18.537], [9.544, 0.103, 21.955], [4.415, 9.99, 18.531], [6.045, 6.786, 23.481], [9.546, 6.789, 23.48], [4.303, 9.192, 21.47], [4.294, 3.94, 21.473], [2.546, 0.103, 21.954], [2.648, 3.87, 17.833], [9.269, 4.906, 15.057], [0.796, 1.216, 21.671], [4.219, 4.608, 19.24], [4.298, 7.937, 23.054], [9.58, 10.293, 19.658], [2.547, 9.23, 23.423], [7.797, 2.687, 23.051], [8.583, 2.971, 14.828], [6.396, 6.444, 13.756], [7.797, 3.945, 21.469], [6.051, 1.536, 23.479], [7.796, 7.937, 23.056], [9.545, 3.98, 23.426], [6.049, 0.1, 21.954], [2.415, 5.074, 19.972], [0.392, 10.251, 17.327], [7.697, 4.196, 19.282], [6.06, 4.523, 13.674], [5.31, 6.014, 16.316], [0.797, 2.688, 23.059], [6.049, 5.16, 19.906], [2.548, 5.35, 21.959], [9.542, 9.23, 23.427], [8.051, 2.383, 18.765], [5.288, 8.46, 17.472], [6.981, 4.213, 15.52], [4.668, 3.709, 15.238], [9.44, 6.602, 17.816], [3.677, 7.368, 16.99], [8.117, 7.612, 18.743], [2.439, 6.11, 16.299], [5.552, 3.778, 17.856], [9.578, 6.678, 14.786], [2.903, 8.416, 13.368], [0.399, 4.971, 17.513], [1.718, 3.894, 15.295], [5.988, 10.208, 19.757], [3.221, 6.605, 12.945], [7.504, 3.353, 13.172]]}, "run_times": ["melt and quench of 2 cells with the learned potential PET-MAD, 64 runs (158 atoms): 1,997 to 5,531 s each on 4 vCPUs (AMD EPYC, Intel Xeon).", "r²SCAN relaxation, 128 runs (158 atoms): 118 to 1,079 s each on 16 vCPUs (AMD EPYC, Intel Xeon).", "HSE06 single point, 4 runs (158 atoms): 459 to 984 s each on 16 vCPUs (AMD EPYC, Intel Xeon)."]}